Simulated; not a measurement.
{"title": "Electromigration: the electrons' wind on dissolved Ag as it jumps into a vacancy of Ru", "method": "Plane-wave PAW DFT, at 570 eV with a Fermi–Dirac smearing of 0.1 eV and no spin–orbit coupling, in a cell of 72 sites at the cold lattice. r²SCAN relaxed this named jump's ends, from shaken starts, and its path, by a nudged elastic band of five images, and searched its start and top for lower electronic states. Other routes through the crystal weren't searched here. On a spline through that band, and with no further relaxation, 9 images (half of them by symmetry) gave self-consistent Hamiltonians on 6×6×6 k-points, which the program projected on s, p and d orbitals on 2×2×2. The highest energy is that of a parabola through the top three. The wind is from our own script, and not from that program. It sets each Hamiltonian into the infinite crystal, solves for the scattered waves at the Fermi level (broadened by 0.06 eV) to all orders, fills them as a current would with one relaxation time for all, and sums their work on the atom and its yielding neighbours. Between images it interpolates the Hamiltonians by a cubic, and takes more points of that wherever the force peaks. PBEsol, RPBE and LAK take the same path, scaled to each one's own volume of the crystal, and start from the same spin state. This is a jump in the bulk, whereas atoms in a thin line mostly move along its boundaries and faces. LAK's energies aren't given.", "our tests": "From cells of 64 sites to ones of 108 or 125, r²SCAN's K changed by 1 to 11% for the own atoms of Al, Cu and Mo, by 9 µΩ·cm (over half of a value near zero) for Rh's, and by 40% for Ni in NiAl. From about 100 sites to twice as many, it changed by 7% for that jump and by 4% for one of Al in CuAl2. Twice as many images changed it by 2% or less for Mn in Cu and Nb in Al3Nb, by 3 and 12 µΩ·cm (17% and nearly all, of values near zero) for Ir in IrAl and Rh in RhSi, and by 6 to 48% for Co in Cu, Rh, Ir, W and Co2Si, whose electronic state seems to switch on the way. A band of 11 images changed it by at most 5% in five crooked jumps, and twice the broadening raised Mo's by 11%. On unrelaxed jumps in PBEsol, a rough second route through the program's own linear response gave the force at the top within about 15% in Cu and Al and 35% in Mo. The single relaxation time is untested, and matters most where electrons and holes nearly cancel.", "lab check": "This method missed its lab check. Against 14 firmly measured effective charges times resistivities, nearly all in noble or simple metals, the main method had the wrong sign in 1 (sodium, whose cold cell distorted), and erred by a factor of 1.7 on average, with a wrong sign counted as tenfold. Against 14 less certain ones it had the wrong sign in 4, and the factor was 3.3. In transition metals its sign was wrong in 3 of 4. Most measurements include the direct force, and laboratories differ severalfold. We found none for Ru, Mo, Rh, Ir, W or a compound.", "host": {"formula": "Ru", "structure": "hcp", "space group": "P6_3/mmc (194)", "a, b and c in r²SCAN, Å": [2.705, 2.705, 4.264]}, "jump": {"sites": "from the Ru site to another", "length, Å": 2.7, "in units of a, b and c": [1.0, 1.0, 0.0], "its path, in r²SCAN": "With its copies this jump leads only within layers."}, "result": {"about": "K is the current's work over the whole jump, divided by the jump's length, the charge e and the current density. It's negative where the atom is pushed along the electrons' flow, towards the anode, and K over the metal's resistivity is the wind's part of this jump's effective charge Z*. The field's direct force isn't in it. An element's measured Z* combines all the jumps that carry it through the crystal, and a solute's also has the flow of vacancies around it.", "the wind's coefficient K, in µΩ·cm, for a current along the jump": {"r²SCAN": -3, "PBEsol": -5, "RPBE": -2, "LAK": 0}, "K with the Fermi level 0.05 eV lower and higher, in r²SCAN": [-4, -2], "direction": "The direction is uncertain, as a value lies within 20 µΩ·cm of zero or changes sign with the Fermi level. K's real sign may be the opposite, since this method often had the wrong sign against the few, uncertain measurements in transition metals.", "the size of its mean force at 10 MA/cm², in r²SCAN, eV/µm": 0.003, "the highest energy over the start, with no current, eV": {"r²SCAN": 1.38, "PBEsol": 1.48, "RPBE": 1.26}, "rates": {"about": "The common logarithm of (kT/h) exp(−E/kT), per second, for this jump once the vacancy is there, with the highest energy as E. The prefactor is assumed, so it may be a power of ten or two off. In our tests, larger cells changed such barriers by up to 7%, or by up to about 2.5 powers of ten at 105 °C.", "105 °C": {"r²SCAN": -5.5, "PBEsol": -6.8, "RPBE": -3.9}, "400 °C": {"r²SCAN": 2.8, "PBEsol": 2.1, "RPBE": 3.7}}}, "along the path, in r²SCAN": {"the atom's progress along the jump at each image, Å": [0.1, 0.39, 0.7, 1.02, 1.35, 1.68, 2.01, 2.32, 2.61], "energy at each image, eV": [0.0, 0.23, 0.73, 1.21, 1.38, 1.21, 0.73, 0.23, 0.0], "K in each stretch between images, µΩ·cm": [-50, -1, 25, 8, 8, 25, -1, -50], "its nearest atoms in r²SCAN, Å": {"at the start": ["2 Ru at 2.67", "2 Ru at 2.69", "2 Ru at 2.71", "2 Ru at 2.73", "1 Ru at 2.77", "1 Ru at 2.78", "1 Ru at 2.86"], "at the top": ["1 Ru at 2.46", "2 Ru at 2.51", "1 Ru at 2.58", "4 Ru at 2.87"]}, "the whole defect's resistivity, µΩ·cm per at.%": {"by our script, with Ziman's formula, along the jump": {"at the start": 9.78, "at the middle image": 12.1}, "at the start, as a mean over directions": {"by that formula": 9.92, "by the program's own solver, in r²SCAN": 9.64}}}, "series": ["The electrons' wind on dissolved Ag in conductors for wiring", "The electrons' wind on atoms that jump 2.70 Å into a vacancy of Ru"], "structures, in r²SCAN": {"crystal": {"primitive vectors, Å": [[2.7045, 0.0, 0.0], [-1.3523, 2.3422, 0.0], [0.0, 0.0, 4.2635]], "atoms, Å": ["Ru 0 1.5615 1.0659", "Ru 1.3523 0.7807 3.1976"], "supercell, in primitive vectors": [[2, 4, 0], [-4, -2, 0], [0, 0, 3]]}, "the jump's two sites, Å": [[0.0, 1.5615, 1.0659], [1.3523, 3.9036, 1.0659]], "the atom and its nearest at the start, from its first site": ["Ag 0.044 0.089 0", "Ru 0.008 1.608 2.196", "Ru 0.008 1.608 -2.197", "Ru 1.373 -0.776 2.173", "Ru 1.373 -0.776 -2.174", "Ru -1.382 2.391 -0.001", "Ru 2.751 -0.004 0", "Ru -1.358 -0.796 2.171", "Ru -1.358 -0.796 -2.17", "Ru -2.725 -0.004 0", "Ru 1.361 -2.362 0", "Ru -1.382 -2.395 0", "Ru 2.667 1.573 2.122", "Ru 2.668 1.574 -2.122", "Ru -2.705 1.554 2.134", "Ru -2.705 1.553 -2.134", "Ru 0 -3.114 2.126", "Ru -0.001 -3.114 -2.126", "Ru -0.001 0.006 4.265", "Ru -0.001 0.006 -4.265"], "the atom and its nearest at the top, from its first site": ["Ag 0.8 1.102 0", "Ru 2.926 -0.127 0.001", "Ru -0.061 1.597 2.308", "Ru -0.061 1.598 -2.309", "Ru -1.436 2.39 0", "Ru 2.676 1.561 2.126", "Ru 2.676 1.561 -2.127", "Ru 1.339 -0.755 2.124", "Ru 1.339 -0.756 -2.125", "Ru 4.051 2.341 0", "Ru 1.352 -2.338 0", "Ru 1.374 3.858 -2.129", "Ru 1.373 3.858 2.13", "Ru -1.305 -0.779 -2.131", "Ru -1.305 -0.778 2.131", "Ru 0.038 4.655 -0.001", "Ru -2.66 -0.017 0", "Ru 2.731 4.695 0", "Ru -1.347 -2.368 0"]}, "run_times": ["r²SCAN relaxation of the perfect crystal (2 atoms): 9 s on 8 vCPUs (AMD EPYC).", "r²SCAN relaxations and nudged elastic band in the DFT code (71 atoms): 9,601 s on 16 vCPUs (AMD EPYC 9755).", "r²SCAN single points along a jump, with their models in local orbitals, in the DFT code (71 atoms): 4,175 s on 16 vCPUs (AMD EPYC 9755).", "PBEsol stresses of the perfect crystal, for its volume, in the DFT code (2 atoms): 14 s on 8 vCPUs (AMD EPYC).", "PBEsol single points along a jump, with their models in local orbitals, in the DFT code (71 atoms): 2,270 s on 16 vCPUs (Intel Xeon 6975P-C).", "RPBE stresses of the perfect crystal, for its volume, in the DFT code (2 atoms): 15 s on 8 vCPUs (AMD EPYC).", "RPBE single points along a jump, with their models in local orbitals, in the DFT code (71 atoms): 2,546 s on 16 vCPUs (Intel Xeon 6975P-C).", "LAK stresses of the perfect crystal, for its volume, in the DFT code (2 atoms): 19 s on 8 vCPUs (AMD EPYC).", "LAK single points along a jump, with their models in local orbitals, in the DFT code (71 atoms): 2,923 s on 16 vCPUs (Intel Xeon 6975P-C).", "r²SCAN residual resistivity in the DFT code (71 atoms): 1,089 s on 16 vCPUs (Intel Xeon Platinum 8488C)."]}